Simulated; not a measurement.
{"formula": "Bi8Se9", "space_group": "R-3m", "property": "relaxed structure and formation energy", "method": {"name": "r²SCAN+rVV10", "program": "dft", "known_error": "On layered crystals in our tests, it missed measured formation enthalpies by 0.08 eV per atom and volumes by 1.9% on average. Its competing phases and elements may have used any of our builds. Put on one zero, their energies agreed within 0.13 meV per atom in nine of ten, but about one magnetic run in fifty ended in another state."}, "notes": ["The hull is built from a list of measured and predicted phases of these elements, in the same method. Most of those were relaxed by a learned potential and then loosely by DFT, which in a few left the potential's cell as it was.", "Without spin–orbit coupling, which lowers free atoms of Tl, Pb, Bi and Po, the cohesive energy is too high.", "A label such as Bi1 counts that element's sites, in the structure's order.", "The formation energy is relative to rhombohedral Bi and trigonal Se.", "Our list of phases has no other structure of this formula, so none was compared."], "caution": "Some of these results are doubtful; see the notes after them.", "structure": {"cell": {"a": 4.19, "c": 99.802}, "sites": [["Bi", "6c", 0, 0, 0.1154], ["Bi", "6c", 0, 0, 0.1755], ["Bi", "6c", 0, 0, 0.3525], ["Bi", "6c", 0, 0, 0.4106], ["Se", "3a", 0, 0, 0], ["Se", "6c", 0, 0, 0.0621], ["Se", "6c", 0, 0, 0.2367], ["Se", "6c", 0, 0, 0.2989], ["Se", "6c", 0, 0, 0.4643]], "relaxed_in": "r²SCAN+rVV10", "before_relaxation": {"source": "a calculated one from the Materials Project", "space_group": "R-3m", "cell": {"a": 4.206, "c": 102.72}, "sites": [["Bi", "6c", 0, 0, 0.1159], ["Bi", "6c", 0, 0, 0.1753], ["Bi", "6c", 0, 0, 0.352], ["Bi", "6c", 0, 0, 0.412], ["Se", "3a", 0, 0, 0], ["Se", "6c", 0, 0, 0.064], ["Se", "6c", 0, 0, 0.2357], ["Se", "6c", 0, 0, 0.2998], ["Se", "6c", 0, 0, 0.4643]]}}, "values": {"formation_energy_eV_per_atom": -0.383, "energy_above_hull_meV_per_atom": 4, "cohesive_energy_eV_per_atom": 3.01, "band_gap_eV": 0.0, "states_at_fermi_level_per_eV_per_atom": 0.04, "unenhanced_sommerfeld_coefficient_mJ_per_K2_per_mol_of_atoms": 0.1, "density_g_per_cm3": 7.82, "volume_Å3_per_atom": 29.76, "magnetic_order": "none", "formation_energy_with_spin_orbit_eV_per_atom": -0.302, "band_gap_with_spin_orbit_eV": 0.0, "states_at_fermi_level_with_spin_orbit_per_eV_per_atom": 0.08, "dimensions_of_bonding": 2, "is_polar": false, "nearest_neighbours_Å": {"Bi–Se": 2.86, "Bi–Bi": 3.0}, "neighbours": {"Bi1, Bi3 and Bi4": "6 Se at 2.86 to 3.09 Å [BiSe₆ octahedron, angles 85 to 94°]", "Bi2": "3 Bi at 3.00 Å [trigonal pyramid]", "Se1 and Se3": "6 Bi at 3.06 to 3.09 Å", "Se2, Se4 and Se5": "3 Bi at 2.86 to 2.88 Å"}, "lowest_mixture_of_other_formulas": [{"formula": "Bi2Se3", "space_group": "R-3m", "share_of_atoms": 0.882, "formation_energy_eV_per_atom": -0.439, "structure_is_from": "the Materials Project"}, {"formula": "Bi", "share_of_atoms": 0.118}], "energy_above_that_mixture_meV_per_atom": 4}, "measured": ["Measured: formation enthalpy -0.305 eV/atom (powder, 298 K, EMF of concentration cells).", "Measured: formation enthalpy -500 kJ/mol (powder, 298 K, EMF of concentration cells)."], "notes_on_the_results": {"notes": ["DFT reaches this structure both by itself and after a learned potential has taken the relaxation's first steps. No distortion of lower symmetry was looked for, except any that an order of spins or orbitals brings, so the crystal may be unstable against one.", "The values with spin–orbit coupling rest on a further run, with no atom moved. All the others leave it out. In our tests on four compounds of Pb, formation energies lay 0.12 eV per atom below measured enthalpies on average without the coupling, and 0.03 below with it. The coupling's change in the states at the Fermi level is only rough, above all near a band's edge, since its tetrahedra aren't corrected for the bands' curvature. The states vary steeply with energy near the Fermi level, so their average can be far from the density at that level itself.", "The states at the Fermi level are averaged over about 0.1 eV. Its bands overlap so little that this average may be what gives it most of them, so they and the Sommerfeld coefficient are only rough.", "Through their 6 Se, Bi1, Bi3 and Bi4 each share edges with 9 Bi, and corners with 3 Bi (Bi–Se–Bi 179 to 180°).", "The strongest bonds, judged by their lengths, form layers, and the shortest contact between those is Bi–Se at 3.61 Å.", "The relaxed crystal is itself among the listed phases, one from the Materials Project, and the Materials Project or the COD lists a sample in its space group.", "No moments survive from a start with parallel spins.", "Any gap is under 0.05 eV, as the valence and conduction bands touch or nearly do.", "With spin–orbit coupling it has no gap, as the valence and conduction bands overlap by at least 0.21 eV. Without it there is none, as they touch.", "Its bands, in r²SCAN+rVV10, touch or overlap only slightly, and that functional can close a real gap."]}, "run_times": {"relaxation_and_ground_state": ["r²SCAN+rVV10 single point, 3 runs (17 atoms, 49 k-points, spin-polarised): from 7 s (light settings) to 10 s on 16 vCPUs (AMD EPYC), summing to 26 s.", "r²SCAN+rVV10 single point (17 atoms, 49 k-points, light settings): 11 s on 4 vCPUs (AMD EPYC).", "r²SCAN+rVV10 relaxation, 3 runs (17 atoms): from 13 s (100 k-points, 5 steps) to 22 s (49 k-points, 7 steps) on 16 vCPUs, summing to 52 s.", "r²SCAN+rVV10 single point with band energies, 5 runs (17 atoms, 64 k-points): from 7 s (bands at 13 k-points) to 33 s (bands at 182 k-points) on 16 vCPUs (AMD EPYC), summing to 75 s.", "r²SCAN+rVV10 single point with density of states (17 atoms, 49 k-points, 392-point k-mesh for the density of states): 23 s on 16 vCPUs (AMD EPYC).", "r²SCAN+rVV10+SOC single point with density of states (17 atoms, 49 k-points, 392-point k-mesh for the density of states): 44 s on 16 vCPUs (AMD EPYC).", "r²SCAN+rVV10+SOC single point with band energies (17 atoms, 49 k-points, bands at 11 k-points): 25 s on 16 vCPUs (AMD EPYC).", "Together these used 66 vCPU-minutes."]}}